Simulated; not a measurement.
{"formula": "CsMgVCl6", "space_group": "C2", "property": "Bader charges", "method": {"name": "r²SCAN+U+rVV10 (U = 1 eV on V), with Bader's analysis of the density", "program": "our DFT code", "known_error": "In our tests on over 100 crystals, our DFT code's and VASP's mean charges of an element differed by 0.01 e in the median, and by about 0.3 e at most, in perchlorates, where our DFT code's match a calculation with all the electrons."}, "notes": ["A Bader charge is not an oxidation state: in a salt it's usually smaller, and in an alloy it also counts how the atoms share the space.", "Our own script averages the atoms' charges, and gives any maximum of the density on a bond between two like atoms of a non-metal or metalloid to those atoms.", "The remaining notes are on the crystal's structure and ground state.", "The crystal's structure is within 0.1 Å of space group P312.", "In our tests on five chlorides and bromides, the gap in r²SCAN with a U was up to 1.5 eV too narrow.", "r²SCAN+U+rVV10 can choose the wrong magnetic order, or give one to a crystal that really has none.", "With a U, an order of the d orbitals can distort a crystal far more than it really does."], "caution": "The crystal's structure or ground state is in some doubt; see the notes after the results.", "structure": {"cell": {"a": 6.331, "b": 10.96, "c": 7.772, "beta": 90.28}, "sites": [["Cs", "2a", 0, 0, 0], ["Mg", "2b", 0, 0.333, 0.5], ["V", "2b", 0, 0.6673, 0.5], ["Cl", "4c", 0.1264, 0.505, 0.681], ["Cl", "4c", 0.1754, 0.8121, 0.6788], ["Cl", "4c", 0.1909, 0.1799, 0.6778]], "relaxed_in": "r²SCAN+U+rVV10 (U = 1 eV on V)", "starting_structure": "a calculated one from the Alexandria database"}, "values": {"mean_charges_e": {"Cs": 0.9, "Mg": 1.74, "V": 1.8, "Cl": -0.74}, "mean_basin_volumes_Å3": {"Cs": 38.6, "Mg": 5.4, "V": 9.3, "Cl": 31.4}}, "ground_state": {"method": "r²SCAN+U+rVV10", "program": "our DFT code", "energy_above_hull_meV_per_atom": 35, "magnetic_order": "ferromagnetic", "kind_of_order_is_decided_in_this_method": false}, "notes_on_the_results": {"notes": ["The basins leave out 10% of the cell, where the density is under 0.001 electrons per bohr³.", "The remaining notes are on the crystal's structure and ground state.", "The crystal's relaxation began in space group P312 with 9 atoms in the primitive cell, and didn't keep that symmetry.", "The magnetic order is undecided, since the lowest states are too close to rank with confidence.", "The gap depends on the order: in r²SCAN+U+rVV10 and on the same k-points, another state, with opposed spins and no net moment, has a gap that is 0.08 eV wider."]}, "run_times": {"this_property": ["Our DFT code, r²SCAN+U+rVV10 single point with Bader charges (9 atoms, 144 k-points, spin-polarised): 57 s on 16 vCPUs (Intel Xeon)."]}}